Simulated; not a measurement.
{"formula": "BaTh(PO4)2", "space_group": "C2", "property": "effective masses", "method": {"name": "r²SCAN without spin–orbit coupling or phonons, as the bare bands' conductivity masses, averaged over each edge's carriers at 300 K", "program": "The DFT code and BoltzTraP2 26.3.1"}, "notes": ["A carrier's mass is the harmonic mean over directions.", "The distance to the next band is the least at one k-point, among the states within 0.1 eV of the edge.", "Values are capped at 50 mₑ. A heavier mass is only rough, and the interpolation's noise can make it far too light.", "In reality an actinide's 5f bands are much changed by spin–orbit coupling and by correlation, which are left out, so the figures for any edge that is made of them are only a rough guide.", "Coordinates of k are in the reciprocal axes of the conventional cell.", "The remaining notes are on the crystal's structure and ground state.", "The gap in r²SCAN is typically 20 to 30% too narrow, by our tests."], "caution": "Some of these results are doubtful; see the notes after them.", "structure": {"cell": {"a": 7.874, "b": 5.171, "c": 8.612, "beta": 92.91}, "sites": [["Ba", "2a", 0, 0, 0], ["Th", "2b", 0, 0.0429, 0.5], ["P", "4c", 0.1057, 0.4784, 0.2662], ["O", "4c", 0.0523, 0.3013, 0.7248], ["O", "4c", 0.0582, 0.7629, 0.2957], ["O", "4c", 0.1822, 0.4473, 0.1099], ["O", "4c", 0.2207, 0.3823, 0.4087]], "relaxed_in": "r²SCAN", "starting_structure": "a calculated one from the Open Quantum Materials Database"}, "values": {"electron_mass_mₑ": 18, "electron_masses_by_direction_mₑ": {"along b": 8.2, "along a": 25, "normal to the ab plane": "over 50"}, "electron_density_of_states_mass_mₑ": 22, "effective_density_of_conduction_states_at_300_K_per_cm3": 2.6e+21, "conduction_bottom_at": "near k = (0.15, 0.37, −0.31)", "distance_to_the_next_conduction_band_eV": 0.01, "hole_mass_mₑ": 3.9, "hole_masses_by_direction_mₑ": {"along b": 2.4, "at 21° from [10−1]": 3.8, "at 16° from [101]": 11}, "hole_density_of_states_mass_mₑ": 4.0, "effective_density_of_valence_states_at_300_K_per_cm3": 2e+20, "valence_top_at": "zone-boundary point k = (1, 0, 0)", "distance_to_the_next_valence_band_eV": 0.07}, "ground_state": {"method": "r²SCAN", "program": "dft", "energy_above_hull_meV_per_atom": 23, "magnetic_order": "none"}, "notes_on_the_results": {"notes": ["Electrons, whose edge lies at a point near k = (0.15, 0.37, −0.31): 8.15 mₑ along b, 25.0 along a and 240 normal to the ab plane, with a harmonic mean of 18.0. Their density-of-states mass, with all bands and valleys, is 22.3 mₑ. At the edge's own wavevector, the next band lies 0.08 eV higher. Among the states within 0.1 eV of the edge, that vertical distance falls to about 0.01 eV.", "HSE06 puts the conduction bottom at Γ, so the electrons' masses may differ from these.", "The remaining notes are on the crystal's structure and ground state.", "The crystal lies 23 meV per atom above another structure of this formula, one from the Materials Project in space group C2/c."], "on_the_method": {"known_error": "We have no test on bands as narrow as its electrons' and holes', whose masses depend strongly on the functional, and whose real carriers often hop as small polarons."}}, "run_times": {"this_property": ["r²SCAN single point with band energies, 3 runs (12 atoms, 50 k-points): from 14 s (bands at 1 k-point) to 43 s (bands at 95 k-points) on 4 vCPUs (Intel Xeon), summing to 73 s.", "r²SCAN single point with band energies, 3 runs (12 atoms, 50 k-points): from 12 s (bands at 295 k-points) to 27 s (bands at 320 k-points) on 16 vCPUs (Intel Xeon), summing to 51 s.", "BoltzTraP2, band interpolation and Boltzmann transport (12 atoms, 10 bands, 364 irreducible k-points): 9 s on 4 vCPUs (AMD EPYC).", "Together these used 19 vCPU-minutes."]}}